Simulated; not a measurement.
{"formula": "ZrPd5", "space_group": "C2/m", "property": "plasma frequency and Fermi velocity", "method": {"name": "r²SCAN", "program": "The DFT code and BoltzTraP2 26.3.1", "known_error": "In our tests on 28 metals, its plasma frequencies missed the measured ones by 13% in the median and were mostly too high, most of all in the magnets Fe and FeSn, at 1.7 and 2.6 times the measured."}, "notes": ["BoltzTraP2 interpolated the bands from 1690 irreducible k-points. The sums over the Fermi surface are at 300 K, without spin–orbit coupling. The plasma frequency is Drude's, unscreened. All electrons are taken to have one mean free path λ, which isn't calculated. Correlations that make electrons heavier are left out."], "structure": {"cell": {"a": 8.896, "b": 3.968, "c": 5.615, "beta": 108.14}, "sites": [["Zr", "2a", 0, 0, 0], ["Pd", "2c", 0, 0, 0.5], ["Pd", "4i", 0.3335, 0, 0.6705], ["Pd", "4i", 0.3351, 0, 0.1716]], "relaxed_in": "r²SCAN", "starting_structure": "a calculated one from the Alexandria database"}, "values": {"plasma_frequency_eV": 4.16, "rms_fermi_velocity_1e5_m_per_s": 5.3, "resistivity_times_mean_free_path_1e-16_ohm_m2": 16.5, "lowest_plasma_frequency_eV": 3.46, "highest_plasma_frequency_eV": 4.98, "resistivity_times_mean_free_path_along_best_axis_1e-16_ohm_m2": 12.3, "resistivity_times_mean_free_path_along_worst_axis_1e-16_ohm_m2": 22.2}, "ground_state": {"method": "r²SCAN", "program": "dft", "energy_above_hull_meV_per_atom": 18, "magnetic_order": "none"}, "notes_on_the_results": {"notes": ["The plasma frequency is 4.98 eV at 19° from [10−1], 3.90 at 8° from [101] and 3.46 along b, with a root mean square of 4.16. On their own k-mesh, these sums have 0.37 states per eV and atom at the Fermi level.", "The resistivity times λ is 12.3 × 10⁻¹⁶ Ω m² at 9° from [10−1], 18.2 at 18° from [101] and 22.2 along b, with a harmonic mean of 16.5.", "The remaining notes are on the crystal's structure and ground state.", "The crystal lies 18 meV per atom above another structure of this formula, one built by analogy with a form of HfPd₅, in space group Cmmm."]}, "run_times": {"this_property": ["r²SCAN single point with band energies, 6 runs (6 atoms, 480 k-points): from 6 s (bands at 262 k-points) to 13 s (bands at 320 k-points) on 16 vCPUs, summing to 50 s.", "BoltzTraP2, band interpolation and Boltzmann transport, 3 runs (6 atoms, 4 bands): from 7 s (262 irreducible k-points) to 17 s (1,690 irreducible k-points) on 4 vCPUs (AMD EPYC), summing to 31 s.", "Together these used 15 vCPU-minutes."]}}